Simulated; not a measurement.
{"formula": "ScIr5", "space_group": "Cmmm", "property": "orbital make-up of the electronic states", "method": {"name": "r²SCAN, with Löwdin's projections of the states", "program": "our DFT code", "known_error": "In our tests on 61 crystals, our DFT code and VASP agreed within 0.05 eV on a centre and 1 point on a share nine times in ten, but another choice of orbitals often changes a share by 10 to 60% of itself, and typically moves a centre by 0.1 eV, or by 0.3 for an early metal's d and 0.7 for a metal's p."}, "notes": ["Our DFT code projects the states on free atoms' orbitals, made orthogonal by Löwdin's method, and our own script averages over energy, so counts and shares are approximate.", "A shell's centre is the mean energy of the middle 80% of its filled states, over all its element's atoms, and its marks are the means around their 10% and 90% points. Its count includes its share of the bonds, so a formally empty shell has one too.", "Energies are from the Fermi level, and states are counted down to −12 eV, or −17 for Sc 3d. A shell may have gaps between its marks, so its centre is a mean and needn't be a level. Weight in a distant band can pull a mark far out, and the centre too.", "Densities of states are of both spins, and are converged to about 5%, except beside narrow peaks and in dips. Those at the Fermi level are averaged over about 0.1 eV, so beside a steep edge they take in its tail.", "The rest of the states lies in shells that aren't named, such as most elements' outer s, or in no orbital, as between the atoms. Most metals' empty p shells aren't projected on, so their neighbours' counts and shares take in part of that weight.", "The d shell of Sc is wide enough to take in part of the neighbours' states, so its weight in the filled states and at the Fermi level can be too high.", "These states are calculated without spin–orbit coupling, which would split Ir 5d."], "values": {"filled_shells": {"Sc 3d": {"electrons_per_atom": 2.0, "centre_eV": -2.89, "lower_mark_eV": -6.0, "upper_mark_eV": -0.7}, "Ir 5d": {"electrons_per_atom": 7.9, "centre_eV": -3.44, "lower_mark_eV": -6.2, "upper_mark_eV": -0.9}}, "states_at_the_fermi_level_per_eV_per_atom": 0.82, "mean_states_per_eV_per_atom_in_ranges_from_the_fermi_level": {"−1.5 to 0 eV": 1.0, "−0.3 to 0 eV": 0.83, "0 to 0.3 eV": 0.86, "0 to 1.5 eV": 0.72}, "shares_at_the_fermi_level_percent": {"Ir 5d": 87, "Sc 3d": 5, "the rest": 7}, "states_at_the_fermi_level_per_eV_per_atom_of_its_element": {"Sc 3d": 0.26, "Ir 5d": 0.86}}, "structure": {"cell": {"a": 3.876, "b": 11.876, "c": 3.86}, "sites": [["Sc", "2a", 0, 0, 0], ["Ir", "2c", 0.5, 0, 0.5], ["Ir", "4i", 0, 0.3288, 0], ["Ir", "4j", 0, 0.1711, 0.5]], "relaxed_in": "r²SCAN", "starting_structure": "a calculated one from the Alexandria database"}, "ground_state": {"method": "r²SCAN", "program": "our DFT code", "energy_above_hull_meV_per_atom": 56, "magnetic_order": "none"}, "notes_on_the_results": {"notes": ["Within 1.5 eV of the Fermi level the density of states, per eV and atom and averaged over about 0.1 eV, is highest (1.35) at −1.45 eV. Within 1.5 eV of the Fermi level it is lowest (0.51) at the upper end of that range."]}, "run_times": {"this_property": ["Our DFT code, r²SCAN single point with density of states (6 atoms, 900 k-points, 5,508-point k-mesh for the density of states): 21 s on 16 vCPUs (AMD EPYC)."]}}